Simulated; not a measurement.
{"material": "amorphous Ta₅₄Nb₂₄Zr₂₂ oxide", "family": "optical oxide films and glasses", "design": {"base": "Ta", "second": "Zr", "second_percent": 22, "third": "Nb", "third_percent": 24, "fourth": null, "fourth_percent": 0}, "nominal_atomic_percent": {"Nb": 7.08, "O": 70.5, "Ta": 15.93, "Zr": 6.49}, "method": "One cell of this glass, which learned potentials quenched from the melt and DFT then relaxed. One cell's values scatter about the glass's. Springs kept the hot anions from pairing. So fast a quench leaves more disorder than a real glass has, and the composition may really crystallise or unmix. VASP then calculated the cells in r²SCAN+rVV10 at one k-point, without spin. A cell counts as relaxed if no force is over 0.15 eV/Å. A learned potential proposes how the ions follow a strain or a field, and directions in which it slides are pinned. That can leave one cell's modulus a fifth too high. The moduli are Voigt's averages, an upper bound. Neighbours are counted within 1.32 times the cation's usual distance to its three nearest anions, and their means are over the cations. The mean bond length averages each kind of bond's median. The formation energy is from the elements' crystals and molecules, whose runs had their own cutoff and k-meshes, with no correction. The electrons' responses are plain r²SCAN's. The spectrum is of independent electrons on a finer mesh, with the empty bands raised by HSE06's shift. Tauc's line is fitted where α is 30,000 to 200,000 per cm, and no gap is given where it ends well below the cells' lowest transitions. The index is at 633 nm, from ε∞ in a finite field, with that spectrum's dispersion.", "check_against_measurements": {"summary": "Against measurements on dense films and bulk glasses of oxides and oxynitrides, this method's mean error, and its root-mean-square error in a change, were: density 1% low and 5% (45 cases); Young's modulus 18% low and 21% (29 cases); index 1% high and 3% (34 cases); dielectric constant κ 3% low and 37% (76 cases); Tauc gap 13% low and 23% (31 cases, and 1 with no value). Over amorphous materials of all sorts, they were 1% high and 2% for 50 bond lengths, and 1% high and 13% for 53 coordination numbers. No formation energy or thermal conductivity was compared.", "properties": {"density": {"bar": "met", "least_change_taken_as_resolved": "12%"}, "Young's modulus": {"bar": "missed, with an error in a change of 21% (23% among films), against a bar of 11% and 64% for predicting no change", "least_change_taken_as_resolved": "26%"}, "refractive index": {"bar": "missed, with an error in a change of 4.1% among films, against a bar of 3.5% and 19% for predicting no change", "least_change_taken_as_resolved": "7%"}, "dielectric constant κ": {"bar": "missed, with an error in a change of 37% (45% among films), against a bar of 15% and 90% for predicting no change", "least_change_taken_as_resolved": "57%"}, "Tauc gap": {"bar": "missed, with an error in a change of 23%, against a bar of 9% and 39% for predicting no change", "least_change_taken_as_resolved": "26%"}, "mean bond length": {"bar": "missed, with an error in a change of 2.7% among films, against a bar of 2% and 22% for predicting no change", "least_change_taken_as_resolved": "4%"}, "mean coordination number": {"bar": "missed, with an error in a change of 13% (15% among films), against a bar of 10% and 69% for predicting no change", "least_change_taken_as_resolved": "17%"}}}, "atoms_in_the_cell": {"Nb": 7, "O": 69, "Ta": 15, "Zr": 7}, "density_g_per_cm3": 6.396, "youngs_modulus_gpa": 109.945, "mean_coordination": 5.966, "mean_bond_length_angstrom": 2.007, "formation_energy_ev_per_atom": -3.137, "static_dielectric_constant": 26.408, "refractive_index": 2.174, "tauc_gap_ev": 4.429, "bulk_modulus_gpa": 88.655, "shear_modulus_gpa": 42.505, "electronic_dielectric_constant": 4.52, "hse06_gap_between_levels_at_gamma_ev": 4.484, "failures": [], "structure_from_the_learned_potential": {"cubic_cell_side_angstrom": 11.084, "positions_angstrom": {"Nb": [[3.8, 9.455, 8.918], [6.156, 11.023, 0.23], [1.545, 4.404, 4.437], [0.328, 0.802, 1.361], [9.011, 9.132, 7.706], [1.827, 4.205, 1.266], [7.776, 4.057, 8.315]], "O": [[6.262, 0.86, 9.581], [0.295, 3.391, 9.155], [8.61, 7.84, 4.46], [7.798, 10.101, 0.16], [7.044, 0.145, 4.314], [1.156, 10.63, 0.275], [3.269, 5.172, 5.239], [7.246, 5.974, 7.71], [9.362, 5.567, 4.227], [10.362, 1.276, 10.738], [1.952, 4.357, 7.06], [1.332, 0.707, 2.988], [4.13, 7.019, 3.662], [6.594, 3.596, 10.967], [3.409, 9.554, 5.228], [6.156, 1.238, 6.549], [5.381, 3.185, 2.92], [4.764, 9.915, 10.35], [4.252, 0.971, 4.167], [10.236, 8.92, 10.661], [6.879, 1.26, 1.513], [5.138, 3.643, 5.512], [1.689, 5.337, 10.832], [9.653, 10.692, 8.719], [8.281, 9.923, 6.236], [5.734, 5.568, 1.335], [9.482, 7.42, 6.851], [0.622, 6.103, 5.124], [1.356, 2.528, 0.88], [3.726, 2.588, 7.636], [0.518, 6.28, 8.231], [0.948, 0.571, 8.834], [5.934, 3.537, 8.182], [2.924, 9.665, 2.682], [4.82, 6.178, 7.022], [10.342, 7.814, 2.231], [2.867, 4.475, 2.916], [7.493, 8.522, 8.658], [8.582, 4.721, 1.621], [0.476, 4.675, 2.604], [2.027, 9.059, 9.39], [8.623, 2.411, 8.721], [2.464, 7.67, 6.669], [10.64, 1.77, 6.948], [1.969, 2.69, 4.873], [3.731, 7.422, 0.957], [9.951, 2.087, 2.175], [0.132, 8.514, 5.046], [4.582, 1.305, 0.488], [6.152, 6.222, 9.956], [6.587, 5.634, 4.375], [3.788, 3.997, 0.576], [3.439, 4.949, 8.971], [7.858, 2.556, 3.814], [8.478, 5.012, 9.839], [8.061, 7.311, 0.695], [4.283, 7.507, 9.318], [1.511, 0.219, 5.571], [4.963, 8.859, 7.447], [8.464, 4.24, 6.604], [5.549, 9.695, 1.563], [3.983, 0.099, 8.147], [0.047, 8.971, 7.857], [10.806, 3.408, 4.67], [6.584, 7.82, 6.005], [9.993, 10.635, 1.751], [8.099, 9.583, 2.822], [5.562, 8.921, 4.015], [9.884, 0.645, 4.441]], "Ta": [[2.766, 10.963, 4.195], [1.46, 4.826, 8.844], [0.425, 10.053, 9.608], [5.254, 1.536, 8.096], [5.351, 2.872, 1.033], [10.342, 7.224, 3.97], [5.996, 7.307, 8.261], [9.059, 8.884, 1.025], [10.399, 1.712, 8.928], [7.47, 5.471, 0.354], [7.304, 9.321, 4.585], [0.66, 7.539, 6.691], [4.323, 8.531, 2.353], [3.947, 4.377, 6.989], [0.183, 1.558, 5.259]], "Zr": [[4.312, 5.969, 10.795], [9.357, 3.755, 3.202], [5.994, 1.945, 4.624], [8.536, 0.663, 2.865], [7.937, 6.131, 5.751], [4.854, 5.007, 3.794], [4.376, 7.869, 5.622]]}}, "structure_relaxed_by_dft": {"cubic_cell_side_angstrom": 10.986, "positions_angstrom": {"Nb": [[3.705, 9.156, 8.701], [5.899, 10.825, 0.209], [1.699, 4.264, 4.989], [0.133, 1.06, 1.252], [9.033, 9.174, 7.604], [1.753, 4.548, 1.543], [7.765, 3.995, 8.194]], "O": [[6.111, 0.92, 9.533], [0.374, 3.467, 8.9], [8.719, 7.707, 4.362], [7.558, 9.975, 0.19], [6.804, 10.936, 4.173], [1.085, 10.759, 0.261], [3.531, 5.383, 5.34], [7.422, 5.985, 7.756], [9.34, 5.445, 4.198], [10.351, 1.613, 10.577], [2.164, 4.477, 7.022], [1.169, 0.882, 3.02], [3.913, 6.778, 3.459], [6.166, 3.776, 10.763], [3.485, 9.107, 4.547], [5.987, 1.076, 6.477], [5.227, 3.027, 2.884], [4.779, 9.682, 10.106], [4.0, 0.812, 3.992], [10.11, 8.909, 10.437], [6.671, 1.332, 1.408], [4.953, 3.436, 5.436], [1.726, 5.43, 10.792], [9.645, 10.746, 8.631], [8.322, 9.863, 6.088], [5.768, 5.572, 1.531], [9.525, 7.435, 6.828], [0.596, 5.861, 5.409], [0.998, 2.975, 1.229], [3.655, 2.584, 7.812], [0.704, 6.351, 8.22], [1.03, 0.632, 8.724], [5.938, 3.526, 7.943], [2.533, 9.56, 2.316], [5.019, 6.06, 7.115], [10.281, 7.977, 2.166], [2.666, 4.227, 3.3], [7.525, 8.589, 8.592], [8.417, 4.548, 1.764], [0.575, 5.659, 2.577], [1.978, 8.886, 9.416], [8.573, 2.342, 8.529], [2.574, 7.792, 6.677], [10.565, 1.784, 6.718], [1.989, 2.515, 5.406], [3.743, 7.396, 0.942], [9.594, 2.118, 2.111], [0.408, 8.223, 4.793], [4.29, 1.276, 0.409], [6.229, 6.361, 10.009], [6.408, 5.589, 4.568], [3.67, 4.134, 0.933], [3.551, 4.852, 9.051], [7.581, 2.41, 3.893], [8.416, 4.777, 9.859], [8.128, 7.168, 0.694], [4.265, 7.353, 9.196], [1.372, 10.864, 5.399], [4.954, 8.68, 7.274], [8.496, 4.198, 6.481], [5.243, 9.779, 1.687], [3.846, 10.933, 8.007], [0.144, 9.061, 7.67], [10.975, 3.298, 4.281], [6.687, 7.76, 6.008], [9.796, 10.682, 1.566], [8.052, 9.437, 2.712], [5.69, 8.374, 3.84], [9.677, 0.681, 4.295]], "Ta": [[2.544, 10.677, 3.913], [1.587, 4.887, 8.894], [0.484, 10.014, 9.547], [5.072, 1.386, 8.033], [5.193, 2.748, 1.005], [10.501, 6.954, 3.703], [6.112, 7.299, 8.26], [8.983, 8.819, 0.972], [10.418, 1.768, 8.663], [7.439, 5.373, 0.425], [7.324, 9.072, 4.496], [0.733, 7.533, 6.619], [4.082, 8.476, 2.458], [4.182, 4.311, 7.016], [0.24, 1.401, 5.027]], "Zr": [[4.369, 5.889, 10.785], [9.081, 3.594, 3.394], [5.733, 1.718, 4.572], [8.267, 0.604, 2.749], [8.025, 6.127, 5.732], [4.856, 4.934, 3.595], [4.428, 7.466, 5.496]]}}, "run_times": ["melt and quench on the learned potential PET-MAD-S 1.6 (with VASP's single points, to correct its pressure), 6 runs (98 to 102 atoms): 7,153 to 8,324 s each on 4 vCPUs (AMD EPYC).", "r²SCAN+rVV10 relaxation in VASP, 6 runs (98 to 102 atoms): 404 to 1,402 s each on 16 vCPUs (AMD EPYC, Intel Xeon).", "r²SCAN response to a field in VASP, 4 runs (98 to 102 atoms): 1,533 to 3,661 s each on 16 vCPUs (AMD EPYC, Intel Xeon).", "r²SCAN+rVV10 force constants in VASP, 4 runs (98 to 102 atoms): 626 to 986 s each on 16 vCPUs (AMD EPYC, Intel Xeon).", "r²SCAN+rVV10 elastic constants in VASP, 6 runs (98 to 102 atoms): 795 to 2,036 s each on 16 vCPUs (AMD EPYC, Intel Xeon).", "HSE06 levels in VASP, 4 runs (98 to 102 atoms): 170 to 376 s each on 16 vCPUs (AMD EPYC, Intel Xeon).", "r²SCAN optical spectrum in VASP, 4 runs (98 to 102 atoms): 609 to 1,188 s each on 16 vCPUs (AMD EPYC)."]}